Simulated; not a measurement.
{"property": "core-level binding energies and their shifts (XPS)", "surface": "Ge(100)-(2×1), with one SH and one H on each dimer, and every SH on the same side of the row", "species": "What this step leaves on the surface.", "step": "First ligand exchange, on Ge(100)-(2×1), with one SH and one H on each dimer, and every SH on the same side of the row: Hf(NMe₂)₄ binds at S–H and loses NMe₂ as HNMe₂", "equation": "S–H* + Hf(NMe₂)₄ → S–Hf(NMe₂)₃* + HNMe₂", "notation": "A star marks what is bound to the surface. NMe₂ is dimethylamido.", "molecules": ["Hf(NMe₂)₄, tetrakis(dimethylamido)hafnium (TDMAH)", "HNMe₂, dimethylamine"], "structure_from": "r²SCAN+rVV10 in our DFT code relaxed it, after a search with a learned potential. In that functional the step's energy is -1.13 eV, where a negative one is downhill. That doesn't show that the step occurs, and the product may have lower forms.", "series": ["Core levels after a step on several surfaces: Hf(NMe₂)₄ binds at X–H and loses NMe₂ as HNMe₂, changing the surface", "Core levels after a step on Ge(100)-(2×1), with one SH and one H on each dimer, and every SH on the same side of the row: M(NMe₂)₄ binds at S–H and loses NMe₂ as HNMe₂, changing the central atom M", "Core levels after a step on Ge(100)-(2×1), with one SH and one H on each dimer, and every SH on the same side of the row: HfL₄ binds at S–H and loses L as HL, changing the ligand L"], "slab": "The slab was cut from the bulk crystal, with 7 atomic layers and an H-capped back. The lowest 2 layers and their H are held. The best arrangements from annealing with the learned potential PET-MAD-S were at most 0.01 eV lower in DFT. Here its cell has 56 Ge, 4 S, 41 H, Hf, 6 C and 3 N in all, on 1.28 nm², which makes 0.78 of the added species per nm².", "definition": "A binding energy is the energy that takes one electron out of that atom's core shell, with the other electrons relaxed and the nuclei held, as in the main line of an X-ray photoelectron spectrum (XPS). It counts from the clean face's vacuum level, with the substrate's own lines held where they are on the clean face, as spectra are aligned in practice. A measured spectrum counts from the sample's Fermi level, and so lies several eV lower, so it's the distances between the lines here, the substrate's included, that compare with one. A shift is this line less the other, so that a positive one is a higher binding energy. Its initial-state part is the change in the depth of the shell's Kohn–Sham level without a hole, and its final-state part is the rest, which is negative where the hole is better screened. Satellites, multiplets and vibrations are left out.", "method": "Plane-wave PAW DFT in VASP 6.6.1, in r²SCAN, HSE06 and PBEsol, all on that one structure, with a cutoff of 450 eV, real-space projectors, Gaussian smearing of 0.05 eV, a shifted 2×2 mesh, and the Coulomb kernel cut off across the vacuum. The PAW files are Ge_d, S_GW, H, Hf_sv_GW, C and N_GW. Each energy is the difference of two self-consistent total energies, with and without the hole (ΔSCF). The hole is spherical and has no spin, and the rest of the core is frozen. The runs have no spin. The electron leaves the slab. Our own classical correction turns the thin slab, with a hole in every cell, into a thick solid with one hole. It treats the hole as a charge in a layered dielectric (after Komsa and Pasquarello, Phys. Rev. Lett. 110, 095505, 2013), whose permittivity is the slab's own answer to a field in r²SCAN. With a hole the bands' fillings are held, with few or no empty bands, so VASP's warnings of too few bands and of their order are expected. The energy is minimised until a step gains under 3 meV, or for at most 16 steps (twice, if those still gain over 30), in PBEsol from the ground state's orbitals, and then in each other functional from the last one's. That aims at the state which grows out of the ground state, though where the hole pulls an empty level down, electrons can drift into it. Ge's 3d shell is in the valence, so a hole in its 3p shell stands in for one in 3d. HSE06 took one point of that mesh, plus r²SCAN's change from there to the whole mesh. Charges are Bader's, from critic2, and count the hole's own. They're only a rough guide to a shift, since a hole makes its atom's basin swell, and the border between two atoms of one element moves easily. So a species' gain of Bader electrons overstates what the hole draws from the slab, most of all where its atom is bonded to the surface. A bond here is a distance within about 0.4 Å of the sum of two covalent radii.", "scale": "The calculation gives only differences, so each functional is made to match one measured line of each element, which no shift depends on: Hf 4f7/2 at 14.2 eV from the Fermi level in hafnium (as given by the X-Ray Data Booklet), with HSE06 made to match r²SCAN on HfCl4 gas instead; N 1s at 405.52 eV in NH3 gas (as given by Jana and Herbert, 2023); C 1s at 290.84 eV in CH4 gas (as given by Wang and Chong, 2025); S 2p3/2 at 170.2 eV in H2S gas (as given by Jolly, 1980); Ge 3d5/2 at 36.85 eV in GeH4 gas (our estimate from the unresolved doublet's 36.9 eV in Perry and Jolly, 1973, on a later calibration). ", "known_errors": "Our lab check was on bare and ended faces of Si, Ge, diamond and SiC, small organic molecules on Si and Ge, and bare III–V faces. r²SCAN missed 31 measured shifts between two lines of one element in one sample by 0.12 eV on average, or 25% of their mean size (HSE06 by 0.12 eV and PBEsol by 0.14 eV), and by 0.6 at most, and had the right sign in 24 of the 25 of 0.2 eV or more. It missed 6 distances between lines of unlike elements by 0.17 eV on average, or 0.06% (HSE06 by 0.16 eV and PBEsol by 0.24 eV), and by 0.3 at most. In a change of those from one species or surface to another it missed by 0.23 eV, or 25% of the changes' mean size. That met our own marks. It had no case like this one, with such a species on this sort of substrate, so these values' errors may be larger. A transition metal's own line in a compound is less sure: r²SCAN missed 6 measured shifts of Ti, Cr, Fe and Co between gases by 0.45 eV on average, or 18% (HSE06 by 0.30 eV). The scale of Hf is set in a metallic crystal, and carries over to other materials less well. On such scales r²SCAN's binding energies of gases were off from measurements by -0.1 to +0.1 eV for Sn, -1.2 to -0.3 eV for Ti, -1.1 to -0.3 eV for Cr, +0.3 to +0.4 eV for Fe and +0.2 to +0.9 eV for Co (at most 0.3%), and no other element was tested. A distance between such a line and another element's has that error too, and shifts between like compounds should be surer. On the molecules by which we chose the PAW files, r²SCAN's shifts differed on average from those of all-electron PySCF, whose whole core relaxes, by 0.04 eV for Hf (2%; 3 molecules; 0.25 eV in the final-state part alone), 0.04 eV for N (1%; 8 molecules; 0.02 eV in the final-state part alone), 0.05 eV for C (1%; 10 molecules; 0.03 eV in the final-state part alone), 0.29 eV for S (6%; 6 molecules; 0.05 eV in the final-state part alone) and 0.04 eV for Ge (1%; 5 molecules; 0.10 eV in the final-state part alone). In tests on a few insulators and semiconductors, a line moved by 0.03 eV on average and 0.16 at most with the holes twice as far apart, at the same coverage (21 holes, in PBEsol); by 0.03 eV on average and 0.10 at most with a thicker slab (9 holes, in PBEsol); by 0.01 eV on average and 0.08 at most with a finer k-mesh (15 holes, in PBEsol); by 0.03 eV on average and 0.13 at most with a cutoff of 600 eV and exact projectors (9 holes, in r²SCAN). No shift of a surface species from a free molecule was checked against measurements, and such a one also has the error of the face's vacuum level. The lines are for this coverage, and include the field of the species in the other cells. In three PBEsol tests outside metals, a quarter of the coverage moved a line by 0.14 to 0.37 eV, or 14 to 27% of the species' change to the vacuum level. A line also depends on its structure: bonds 0.02 Å shorter moved one molecule's Hf 4f by 0.22 eV.", "substrate": {"about": "Its own lines are of a hole on one atom near the clean slab's middle, which is only 6 Å under its outermost atoms, moved by their initial-state shifts to the mean of that element's atoms there.", "binding_energy_eV": {"Ge 3d5/2": {"r²SCAN": 34.16, "HSE06": 34.25, "PBEsol": 34.18}}, "standard_deviation_of_those_atoms'_levels_in_r²SCAN_eV": {"Ge": 0.11}, "electronic_permittivity_in_the_slab's_middle_in_r²SCAN": 13.9, "change_of_the_vacuum_level_from_the_clean_face's_in_r²SCAN_eV": -0.76}, "lines": [{"line": "Hf 4f7/2", "atom": "Hf1", "which_is": "Hf in C6H18HfN3, bonded to 3 N, and to S of the surface", "atoms_like_it_with_itself": 1, "bond_lengths_ang": {"N": [2.0, 2.0, 2.01], "surface S": [2.51]}, "height_over_the_clean_face's_outermost_heavy_atom_ang": 1.9, "binding_energy_eV": {"r²SCAN": 20.2, "HSE06": 20.18, "PBEsol": 19.9}, "shifts": [{"from": "free Hf(NMe2)4's Hf bonded to 4 N", "eV": {"r²SCAN": 0.01, "HSE06": -0.01, "PBEsol": -0.02}, "initial-state_part_in_r²SCAN_eV": 1.25, "final-state_part_in_r²SCAN_eV": -1.24}], "in_r²SCAN": {"bader_charge_without_and_with_the_hole_e": [2.24, 2.2], "species'_gain_of_bader_electrons_with_the_hole": 0.3, "correction_for_the_hole's_images_already_included_eV": 3.19}}, {"line": "N 1s", "atom": "N2", "which_is": "N in C6H18HfN3, bonded to 2 C and Hf", "atoms_like_it_with_itself": 3, "bond_lengths_ang": {"C": [1.44, 1.45], "Hf": [2.0]}, "height_over_the_clean_face's_outermost_heavy_atom_ang": 3.1, "binding_energy_eV": {"r²SCAN": 402.91, "HSE06": 402.92, "PBEsol": 403.06}, "shifts": [{"from": "free Hf(NMe2)4's N bonded to 2 C and Hf", "eV": {"r²SCAN": -0.05, "HSE06": -0.08, "PBEsol": -0.07}, "initial-state_part_in_r²SCAN_eV": 1.09, "final-state_part_in_r²SCAN_eV": -1.14}], "in_r²SCAN": {"bader_charge_without_and_with_the_hole_e": [-1.3, -1.2], "species'_gain_of_bader_electrons_with_the_hole": 0.16, "range_of_the_like_atoms'_initial-state_shifts_from_this_one_eV": [-0.04, 0.03], "correction_for_the_hole's_images_already_included_eV": 3.31}}, {"line": "C 1s", "atom": "C3", "which_is": "C in C6H18HfN3, bonded to 3 H and N", "atoms_like_it_with_itself": 6, "bond_lengths_ang": {"H": [1.09, 1.1, 1.1], "N": [1.44]}, "height_over_the_clean_face's_outermost_heavy_atom_ang": 4.4, "binding_energy_eV": {"r²SCAN": 290.85, "HSE06": 290.85, "PBEsol": 290.8}, "shifts": [{"from": "free Hf(NMe2)4's C bonded to 3 H and N (the mean of 8 such atoms, at 290.92 eV in r²SCAN, which lie from 290.85 to 290.98)", "eV": {"r²SCAN": -0.07, "HSE06": -0.09, "PBEsol": -0.09}, "initial-state_part_in_r²SCAN_eV": 0.82, "final-state_part_in_r²SCAN_eV": -0.89}], "in_r²SCAN": {"bader_charge_without_and_with_the_hole_e": [0.4, -0.73], "species'_gain_of_bader_electrons_with_the_hole": 0.13, "range_of_the_like_atoms'_initial-state_shifts_from_this_one_eV": [-0.09, 0.13], "correction_for_the_hole's_images_already_included_eV": 3.53}}, {"line": "S 2p3/2", "atom": "S4", "which_is": "surface S bonded to Ge, and to Hf of the species", "atoms_like_it_with_itself": 1, "bond_lengths_ang": {"Ge": [2.22], "species Hf": [2.51]}, "hydrogen_bonds": ["accepted from S, 2.57 Å from the H"], "height_over_the_clean_face's_outermost_heavy_atom_ang": -0.1, "binding_energy_eV": {"r²SCAN": 166.04, "HSE06": 166.06, "PBEsol": 166.11}, "in_r²SCAN": {"bader_charge_without_and_with_the_hole_e": [-0.99, -0.61], "correction_for_the_hole's_images_already_included_eV": 2.84}}], "agreement_of_the_functionals": {"shifts_whose_sign_they_agree_on": 0, "shifts_whose_sign_they_disagree_on": 0, "other_shifts_within_0.1_eV_of_zero_in_one_or_more": 3, "their_mean_span": "0.03 eV, where the shifts are nearly zero"}, "clean_face's_top_atoms'_binding_energies_in_r²SCAN_eV": ["S bonded to H and Ge, 0.1 Å deep: 167.14"], "structure": {"about": "In Å, with z along the outward normal. The atoms with lines are numbered, and the rest of the species and the slab's nearest atoms follow.", "cell_ang": [[11.313, 0.0, 0.0], [0.0, 11.313, 0.0], [0.0, 0.0, 27.0]], "atoms": ["Hf1 0.00 0.00 0.00", "N2 1.08 1.24 1.15", "C3 0.84 1.87 2.43", "S4 -0.56 1.34 -2.05", "C 2.39 1.56 0.61", "H 0.88 2.97 2.34", "H -0.15 1.60 2.80", "H 1.58 1.57 3.17", "H 2.53 1.09 -0.38", "H 3.20 1.21 1.26", "H 2.51 2.64 0.46", "C -2.29 -1.57 1.54", "N -1.69 -0.37 1.01", "C -2.57 0.78 1.10", "H -1.61 -2.41 1.43", "H -3.22 -1.82 1.02", "H -2.53 -1.46 2.61", "H -2.09 1.68 0.69", "H -3.50 0.63 0.53", "H -2.84 1.00 2.15", "C 2.36 -2.11 0.30", "N 1.05 -1.70 -0.16", "C 0.33 -2.79 -0.80", "H 2.87 -1.29 0.78", "H 2.29 -2.94 1.02", "H 2.98 -2.46 -0.54", "H -0.66 -2.45 -1.16", "H 0.88 -3.17 -1.67", "H 0.16 -3.63 -0.12", "Ge -0.01 0.51 -4.03", "H 2.20 -1.57 -2.61", "H -0.80 -4.56 -2.63", "H 1.23 3.18 -1.89", "H -4.05 -2.77 -1.69", "S -3.41 -1.63 -2.02", "S 2.09 4.20 -2.14", "Ge 1.77 -1.26 -4.05", "S -6.29 -4.38 -2.07", "H 4.89 1.21 -2.59", "Ge -1.10 -4.13 -4.07"]}, "run_times": ["the ground state of a slab in VASP, in PBEsol and then r²SCAN, with its answer to a field (111 atoms): 1,409 s on 16 vCPUs (Intel Xeon).", "the ground state of a slab in VASP, in PBEsol and then r²SCAN and then HSE06 (111 atoms): 3,715 s on 16 vCPUs (AMD EPYC).", "a core hole of a slab in VASP, in PBEsol and then r²SCAN, 4 runs (111 atoms): 610 to 878 s each on 16 vCPUs (AMD EPYC, Intel Xeon).", "a core hole of a slab in VASP, in PBEsol and then r²SCAN and then HSE06, 4 runs (111 atoms): 2,166 to 3,491 s each on 16 vCPUs (AMD EPYC, Intel Xeon)."]}